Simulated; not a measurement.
{"material": "amorphous SiO₂/largely crystalline HfO₂ with an oxide layer of 75% Gd and 25% Zr", "family": "dipole layers between amorphous silica and largely crystalline hafnia", "design": {"dopant": "Zr", "codopant": "Gd", "share": 75}, "added_cations_1e14_per_cm2": {"Gd": 5.44, "Zr": 1.81}, "method": "Learned potentials made this structure. NEP89 quenched the two films, and PET-MAD relaxed them, and then, with every mass set to 25 u, melted the middle of the stack at 5000 K, held it at 3200 K for 4.5 ps, cooled it to 1400 K in 9 ps and then to 100 K, and relaxed it. r²SCAN in VASP at 420 eV (PAW, Γ point, dipole correction) then relaxed it for up to 12 steps, towards 0.12 eV/Å. Atoms tagged 0 stayed where the potentials put them, and those tagged 2 moved as one body. A threshold shift is the vacuum step of a blank, which is the same stack with a layer of HfO₂, less this stack's. The learned potential is poor for open 4f shells, so it melted Y in place of Gd, and only the DFT relaxation tells the two apart. There Gd is trivalent, with its 4f electrons held in the core, so their levels are left out of the gap. Our DFT code has no PAW file of Eu, Gd or Yb with 4f in the core, so VASP calculated these cells. The undoped ones are our DFT code's.", "check_against_measurements": "This method missed its check: for six elements, differences between mean shifts were 0.32 V off, where 0.25 was allowed and predicting no change gives 0.44. That supports a large change's direction, and not its size. The other quantities are unchecked. Measured with Gd alone, in other stacks: about −0.35 V from a cap of unknown dose, though +0.11 V without the gate's silicon overlayer (Caraveo-Frescas et al., Applied Physics Letters, 2012). No measured shift was compared for Zr.", "limits": "There is no silicon channel, gate metal or fixed charge, and the layer was put at the interface by hand. The potentials have no explicit long-range electrostatics. PET-MAD's energies favour large dipoles more than r²SCAN's do, so it probably exaggerates differences between layers. The slab's free faces can set its gap. The melt's height is fixed by an assumed volume for each oxide, which the added thickness mostly repeats.", "note": "This is one small glass. Its step scatters from glass to glass by 0.6 to 1.2 V, depending on the layer, so only the mean of many is a prediction. A state's shares are of its weight inside VASP's PAW spheres, and another division would give other shares.", "zero_of_the_shifts": "The blank only adds HfO₂ to HfO₂, which should shift nothing, yet its vacuum step lies 0.26 ± 0.05 V from that of the stack with no layer, for an unknown cause. So the zero of these shifts is unsure by about that much, and those from the blank were mostly more negative than the measured ones. This layer's mean shift is negative from the blank and positive from the stack with no layer, so the calculation doesn't show which way it moves a threshold.", "threshold_shift_of_all_cells_V": {"mean": -0.244, "standard_error": 0.07, "cells": 128, "mean_from_the_stack_with_no_layer": 0.021}, "r2SCAN": {"vacuum_step_hafnia_less_silica_eV": -1.018, "slab_gap_eV": 4.086, "highest_filled_state_shares": {"Si": 0.0, "O": 0.94, "Hf": 0.06, "Gd": 0.0, "Zr": 0.0}, "lowest_empty_state_shares": {"Si": 0.0, "O": 0.15, "Hf": 0.76, "Gd": 0.01, "Zr": 0.08}, "threshold_shift_V": -1.074, "largest_force_left_eV_per_angstrom": 0.292, "dopants": {"Gd": {"effective_coordination_number": 4.99, "oxygen_bond_angstrom": 2.291, "share_of_its_oxygens_on_Si": 0.48, "share_of_its_oxygens_on_Hf": 0.56}, "Zr": {"effective_coordination_number": 6.12, "oxygen_bond_angstrom": 2.121, "share_of_its_oxygens_on_Si": 0.09, "share_of_its_oxygens_on_Hf": 0.82}}, "Si_O_Si_bridges": 41, "oxygens_on_one_Si": 14, "O_O_bonds": 0}, "structure_from_the_learned_potentials": {"cell_angstrom": [10.5, 10.5, 29.0], "elements": "Si O Si Si Si O O O O Si O O Si O O O O O Si O O Si O O Si Si O Si O Si O O O O Si O O Si O Si O O O Si Si O Si Si Si O Si O O O Si O O O O O O O O Si O O O O O Si O O O Hf Hf Hf Hf Hf Hf O Hf O Hf O O O O O Hf Hf O O O O Hf O O O Hf O O O O O Hf O O O O Hf Hf Hf Hf O O O O O O O O Hf O Hf O O O Hf O O O O Hf O O O O Hf O Hf O O Hf O O O Gd O O O O Zr Gd O Gd O O O Gd O Gd Zr O O Gd", "tags": "111101100011101111100011001001100010010001111001001111000110010000110111121221211111212122211222211112121211212212112211112112211122112222221222111111111111111111111", "positions_angstrom": [[8.865, 7.187, 12.439], [10.484, 0.578, 11.955], [6.617, 9.793, 11.042], [2.142, 6.984, 9.486], [8.864, 7.868, 6.382], [8.693, 2.267, 12.453], [1.255, 5.635, 9.954], [5.533, 2.681, 6.719], [7.373, 4.471, 6.079], [2.384, 2.802, 8.935], [6.14, 8.144, 15.462], [9.43, 4.25, 10.267], [4.787, 4.798, 11.978], [10.433, 10.126, 8.61], [3.669, 10.091, 10.401], [8.9, 1.288, 9.845], [9.095, 7.71, 10.8], [3.564, 1.981, 9.707], [7.984, 7.53, 9.5], [9.747, 3.645, 5.43], [7.304, 3.575, 8.523], [9.928, 2.061, 5.81], [4.986, 6.0, 12.995], [0.667, 3.931, 12.191], [4.35, 5.27, 8.839], [6.373, 3.944, 7.229], [2.128, 7.885, 10.792], [0.784, 9.171, 7.598], [3.167, 4.187, 8.72], [4.764, 2.606, 13.04], [5.928, 3.509, 12.194], [6.188, 0.344, 5.7], [8.029, 0.079, 7.546], [1.421, 7.861, 8.283], [4.096, 10.176, 11.969], [2.064, 2.247, 7.471], [4.922, 0.519, 8.053], [7.634, 8.331, 14.824], [10.311, 8.581, 6.461], [8.949, 4.845, 6.212], [3.718, 6.763, 8.918], [5.453, 2.414, 14.477], [8.459, 5.664, 12.507], [8.465, 4.62, 9.056], [4.531, 0.716, 9.573], [1.906, 10.106, 6.914], [2.13, 1.106, 6.338], [8.996, 1.03, 11.451], [5.07, 1.144, 6.553], [5.334, 5.141, 7.57], [2.769, 9.883, 14.531], [7.987, 10.282, 11.72], [7.703, 8.041, 13.216], [7.634, 5.956, 9.506], [7.746, 10.481, 5.94], [3.649, 1.097, 5.754], [9.071, 6.394, 5.707], [4.902, 5.05, 10.383], [3.642, 3.748, 12.634], [9.815, 1.931, 7.439], [0.899, 1.515, 5.339], [4.037, 7.737, 17.086], [9.45, 4.824, 7.769], [9.256, 0.728, 8.378], [8.181, 7.773, 7.867], [7.981, 8.925, 5.5], [4.259, 1.212, 12.431], [5.988, 0.628, 10.315], [8.751, 1.072, 5.223], [0.534, 4.293, 10.64], [6.84, 8.579, 9.98], [1.087, 2.978, 9.817], [4.181, 10.362, 15.111], [7.037, 9.102, 23.348], [4.721, 1.526, 16.256], [8.787, 6.518, 22.249], [5.284, 1.266, 22.247], [3.734, 3.836, 20.025], [5.285, 6.515, 22.25], [9.497, 6.87, 19.445], [5.748, 4.8, 17.867], [7.723, 4.82, 17.195], [9.062, 10.404, 16.884], [0.936, 3.255, 17.148], [1.784, 10.397, 23.718], [8.726, 1.451, 20.138], [0.04, 5.109, 21.77], [3.752, 3.646, 18.106], [0.036, 9.104, 23.349], [1.785, 6.516, 22.254], [0.032, 10.358, 21.765], [1.9, 1.205, 20.193], [1.682, 3.8, 19.906], [3.533, 10.354, 21.763], [0.036, 3.852, 23.351], [7.036, 2.379, 21.959], [1.783, 2.703, 23.774], [5.079, 1.25, 20.082], [8.473, 6.862, 17.624], [3.186, 0.728, 17.643], [4.718, 8.835, 19.317], [8.787, 7.953, 23.776], [5.844, 0.294, 17.595], [5.285, 10.394, 23.72], [6.727, 1.859, 18.919], [0.036, 7.635, 21.959], [9.668, 3.796, 19.002], [5.996, 2.781, 17.194], [8.783, 10.395, 23.723], [3.509, 0.019, 19.535], [8.787, 1.267, 22.248], [3.536, 9.102, 23.347], [0.071, 2.168, 19.68], [1.785, 7.956, 23.777], [8.617, 7.223, 15.558], [7.871, 8.968, 17.911], [7.037, 10.352, 21.763], [3.535, 7.628, 21.961], [4.452, 5.733, 19.508], [9.355, 3.702, 14.824], [1.681, 6.676, 20.192], [5.798, 8.716, 17.557], [0.035, 2.386, 21.956], [3.27, 7.305, 18.91], [0.198, 0.63, 18.283], [7.036, 7.629, 21.96], [8.782, 5.144, 23.72], [2.681, 4.444, 16.509], [1.616, 0.502, 14.666], [8.216, 9.802, 15.19], [5.286, 2.702, 23.773], [3.532, 5.102, 21.767], [0.52, 5.37, 19.11], [2.138, 9.02, 19.273], [7.033, 5.103, 21.765], [3.534, 2.379, 21.96], [5.283, 5.144, 23.723], [3.534, 3.851, 23.35], [8.787, 2.703, 23.776], [1.783, 1.268, 22.245], [8.315, 1.744, 17.557], [5.286, 7.954, 23.774], [7.036, 3.85, 23.348], [1.785, 5.146, 23.73], [2.97, 2.539, 15.721], [5.486, 9.373, 12.151], [0.807, 9.0, 11.855], [6.49, 6.793, 18.071], [4.605, 5.151, 16.189], [2.151, 5.736, 15.099], [10.148, 5.656, 17.135], [9.288, 3.512, 16.83], [0.201, 2.32, 13.559], [2.089, 5.918, 17.859], [0.496, 7.159, 15.533], [2.292, 8.417, 14.98], [10.287, 7.612, 13.163], [10.104, 1.374, 15.777], [7.73, 3.984, 13.433], [5.965, 3.614, 19.567], [0.075, 8.899, 19.558], [1.47, 1.36, 16.642], [10.321, 8.674, 17.229], [2.862, 9.605, 12.856], [4.153, 6.898, 14.928]]}, "structure_after_r2SCAN": {"cell_angstrom": [10.5, 10.5, 29.0], "elements": "Si O Si Si Si O O O O Si O O Si O O O O O Si O O Si O O Si Si O Si O Si O O O O Si O O Si O Si O O O Si Si O Si Si Si O Si O O O Si O O O O O O O O Si O O O O O Si O O O Hf Hf Hf Hf Hf Hf O Hf O Hf O O O O O Hf Hf O O O O Hf O O O Hf O O O O O Hf O O O O Hf Hf Hf Hf O O O O O O O O Hf O Hf O O O Hf O O O O Hf O O O O Hf O Hf O O Hf O O O Gd O O O O Zr Gd O Gd O O O Gd O Gd Zr O O Gd", "tags": "111101100011101111100011001001100010010001111001001111000110010000110111121221211111212122211222211112121211212212112211112112211122112222221222111111111111111111111", "positions_angstrom": [[8.896, 7.093, 12.287], [10.485, 0.673, 11.849], [6.639, 9.77, 11.044], [2.139, 6.989, 9.473], [8.864, 7.868, 6.382], [8.658, 2.33, 12.397], [1.238, 5.641, 9.844], [5.533, 2.681, 6.719], [7.373, 4.471, 6.079], [2.384, 2.802, 8.935], [6.111, 8.083, 15.218], [9.44, 4.225, 10.228], [4.948, 4.585, 11.87], [10.433, 10.126, 8.61], [3.678, 10.0, 10.334], [8.842, 1.307, 9.811], [9.147, 7.681, 10.695], [3.538, 1.939, 9.705], [7.986, 7.517, 9.472], [9.747, 3.645, 5.43], [7.304, 3.575, 8.523], [9.928, 2.061, 5.81], [5.494, 5.592, 13.003], [0.723, 4.094, 12.139], [4.35, 5.27, 8.839], [6.373, 3.944, 7.229], [2.087, 7.852, 10.803], [0.784, 9.171, 7.598], [3.167, 4.187, 8.72], [4.735, 2.451, 12.918], [5.938, 3.196, 11.984], [6.188, 0.344, 5.7], [8.029, 0.079, 7.546], [1.421, 7.861, 8.283], [4.078, 10.05, 11.912], [2.064, 2.247, 7.471], [4.922, 0.519, 8.053], [7.616, 8.219, 14.596], [10.311, 8.581, 6.461], [8.949, 4.845, 6.212], [3.718, 6.763, 8.918], [5.407, 2.29, 14.359], [8.528, 5.569, 12.334], [8.46, 4.615, 9.05], [4.523, 0.683, 9.571], [1.906, 10.106, 6.914], [2.13, 1.106, 6.338], [8.961, 1.084, 11.419], [5.07, 1.144, 6.553], [5.334, 5.141, 7.57], [2.764, 9.669, 14.468], [8.004, 10.294, 11.707], [7.695, 7.948, 12.987], [7.617, 5.946, 9.486], [7.746, 10.481, 5.94], [3.649, 1.097, 5.754], [9.071, 6.394, 5.707], [4.974, 5.031, 10.337], [3.7, 3.69, 12.523], [9.815, 1.931, 7.439], [0.899, 1.515, 5.339], [4.038, 7.544, 16.816], [9.45, 4.824, 7.769], [9.256, 0.728, 8.378], [8.181, 7.773, 7.867], [7.981, 8.925, 5.5], [4.098, 1.094, 12.373], [5.967, 0.594, 10.331], [8.751, 1.072, 5.223], [0.536, 4.337, 10.581], [6.857, 8.565, 9.976], [1.094, 2.985, 9.821], [4.141, 10.245, 15.036], [6.952, 8.913, 23.002], [4.627, 1.471, 16.131], [8.702, 6.329, 21.903], [5.199, 1.077, 21.9], [3.692, 3.596, 19.692], [5.2, 6.326, 21.904], [9.374, 6.625, 19.224], [5.743, 4.656, 17.622], [7.678, 4.69, 16.938], [9.035, 10.251, 16.658], [0.894, 3.145, 16.908], [1.699, 10.208, 23.371], [8.665, 1.247, 19.826], [-0.045, 4.92, 21.424], [3.744, 3.324, 17.766], [-0.049, 8.916, 23.003], [1.7, 6.327, 21.907], [-0.053, 10.17, 21.418], [1.817, 1.001, 19.872], [1.647, 3.62, 19.586], [3.448, 10.165, 21.416], [-0.049, 3.664, 23.004], [6.952, 2.19, 21.612], [1.698, 2.514, 23.428], [4.946, 1.161, 19.782], [8.436, 6.73, 17.378], [3.083, 0.633, 17.399], [4.656, 8.649, 19.042], [8.702, 7.765, 23.43], [5.724, 0.167, 17.426], [5.2, 10.206, 23.373], [6.681, 1.698, 18.684], [-0.048, 7.446, 21.612], [9.606, 3.596, 18.742], [6.034, 2.64, 16.966], [8.698, 10.206, 23.377], [3.454, -0.168, 19.22], [8.702, 1.078, 21.902], [3.451, 8.913, 23.001], [0.008, 1.96, 19.375], [1.7, 7.767, 23.431], [8.522, 7.038, 15.309], [7.79, 8.869, 17.615], [6.952, 10.163, 21.417], [3.45, 7.44, 21.615], [4.365, 5.509, 19.162], [9.341, 3.78, 14.649], [1.563, 6.568, 19.851], [5.754, 8.581, 17.299], [-0.05, 2.198, 21.61], [3.222, 7.121, 18.603], [0.14, 0.438, 17.965], [6.952, 7.44, 21.613], [8.698, 4.956, 23.374], [2.645, 4.267, 16.25], [1.503, 0.175, 14.558], [8.274, 9.662, 14.934], [5.201, 2.514, 23.427], [3.447, 4.913, 21.421], [0.447, 5.167, 18.828], [2.121, 8.845, 18.873], [6.948, 4.914, 21.419], [3.45, 2.191, 21.613], [5.198, 4.955, 23.377], [3.449, 3.662, 23.004], [8.702, 2.514, 23.43], [1.698, 1.079, 21.899], [8.247, 1.537, 17.316], [5.201, 7.765, 23.427], [6.951, 3.662, 23.002], [1.7, 4.957, 23.383], [2.857, 2.39, 15.378], [5.501, 9.322, 12.136], [0.767, 9.059, 11.857], [6.451, 6.672, 17.808], [4.574, 4.973, 15.974], [2.159, 5.494, 14.797], [10.082, 5.488, 16.927], [9.226, 3.332, 16.6], [0.191, 2.44, 13.425], [2.041, 5.734, 17.565], [0.464, 6.902, 15.29], [2.305, 8.188, 14.88], [10.289, 7.518, 13.051], [10.008, 1.366, 15.551], [7.558, 4.077, 13.413], [5.912, 3.462, 19.3], [0.064, 8.637, 19.34], [1.397, 1.235, 16.372], [10.189, 8.396, 17.037], [2.9, 9.402, 12.802], [4.174, 6.711, 14.697]]}, "run_times": ["melt and quench of 2 cells with the learned potential PET-MAD, 64 runs (165 atoms): 2,067 to 12,737 s each on 4 vCPUs (AMD EPYC, Intel Xeon).", "r²SCAN relaxation in VASP, 128 runs (165 atoms): 1,001 to 4,158 s each on 16 vCPUs (AMD EPYC, Intel Xeon).", "HSE06 single point in VASP, 4 runs (165 atoms): 1,374 to 1,859 s each on 16 vCPUs (AMD EPYC, Intel Xeon)."]}